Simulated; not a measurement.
{"formula": "BaZrN2", "space_group": "P4/nmm", "property": "effective masses", "method": {"name": "r²SCAN without spin–orbit coupling or phonons, as the bare bands' conductivity masses, averaged over each edge's carriers at 300 K", "program": "The DFT code and BoltzTraP2 26.3.1", "known_error": "In our tests against HSE06 with spin–orbit coupling, r²SCAN's mean masses were 8% off for the electrons of 12 semiconductors and 13% off for the holes of nine, which were mostly too light."}, "notes": ["A carrier's mass is the harmonic mean over directions.", "The distance to the next band is the least at one k-point, among the states within 0.1 eV of the edge.", "Values are capped at 50 mₑ. A heavier mass is only rough, and the interpolation's noise can make it far too light.", "The remaining notes are on the crystal's structure and ground state.", "The gap in r²SCAN is typically 20 to 30% too narrow, by our tests."], "caution": "The crystal's structure or ground state is in some doubt; see the notes after the results.", "values": {"electron_mass_mₑ": 0.34, "electron_masses_by_direction_mₑ": {"in the ab plane": 0.23, "along c": "over 50"}, "electron_density_of_states_mass_mₑ": 1.0, "effective_density_of_conduction_states_at_300_K_per_cm3": 2.6e+19, "conduction_bottom_at": "Γ", "distance_to_the_next_conduction_band_eV": 0.34, "hole_mass_mₑ": 0.6, "hole_masses_by_direction_mₑ": {"in the ab plane": 0.42, "along c": 4.7}, "hole_density_of_states_mass_mₑ": 1.8, "effective_density_of_valence_states_at_300_K_per_cm3": 6e+19, "valence_top_at": "Z", "distance_to_the_next_valence_band_eV": 0.0}, "structure": {"origin_choice": 2, "cell": {"a": 4.17, "c": 8.401}, "sites": [["Ba", "2c", 0.25, 0.25, 0.3481], ["Zr", "2c", 0.25, 0.25, 0.9124], ["N", "2a", 0.75, 0.25, 0], ["N", "2c", 0.25, 0.25, 0.6754]], "relaxed_in": "r²SCAN", "starting_structure": "a calculated one from the Materials Project"}, "ground_state": {"method": "r²SCAN", "program": "dft", "energy_above_hull_meV_per_atom": 0, "magnetic_order": "none"}, "notes_on_the_results": {"notes": ["The conduction band comes within 0.02 eV of its bottom at Z too.", "Electrons, whose edge lies at Γ: 0.23 mₑ in the ab plane and 910 along c, with a harmonic mean of 0.34. Their band comes within 0.02 eV of that edge at Z, where the gap counts as direct. Their density-of-states mass, with all bands and valleys, is 1.02 mₑ. At the edge's own wavevector, the next band lies 0.38 eV higher. Among the states within 0.1 eV of the edge, that vertical distance falls to about 0.34 eV.", "Two bands meet at the valence top.", "The remaining notes are on the crystal's structure and ground state.", "Learned potentials relaxed some other structures of this formula and put them higher, and DFT didn't calculate them, so one may still be lower."]}, "run_times": {"this_property": ["r²SCAN single point with band energies, 3 runs (8 atoms, 64 k-points): from 2 s (bands at 1 k-point) to 10 s (bands at 153 k-points) on 4 vCPUs, summing to 19 s.", "r²SCAN single point with band energies, 4 runs (8 atoms, 64 k-points): from 4 s (bands at 245 k-points) to 5 s (bands at 320 k-points) on 16 vCPUs (AMD EPYC), summing to 17 s.", "BoltzTraP2, band interpolation and Boltzmann transport (8 atoms, 6 bands, 668 irreducible k-points): 18 s on 4 vCPUs (Intel Xeon).", "Together these used 7.0 vCPU-minutes."]}}